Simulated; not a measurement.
{"formula": "Ag3BiTe4", "space_group": "Pmn2_1", "property": "relaxed structure and formation energy", "method": {"name": "r²SCAN+rVV10", "program": "dft"}, "notes": ["A learned potential took the relaxation's first steps, and DFT finished it. No distortion of lower symmetry was looked for, except any that an order of spins or orbitals brings, so the crystal may be unstable against one.", "The values with spin–orbit coupling rest on a further run, with no atom moved. All the others leave it out.", "The hull is built from a list of measured and predicted phases of these elements, in the same method. Most of those were relaxed by a learned potential and then loosely by DFT, which in a few left the potential's cell as it was.", "In our tests the cohesive energies of 22 transition metals missed by 0.4 eV per atom on average, and a compound carries its elements' errors in proportion.", "Without spin–orbit coupling, which lowers free atoms of Tl, Pb, Bi and Po, the cohesive energy is too high.", "The states at the Fermi level are averaged over about 0.1 eV.", "A label such as Ag1 counts that element's sites, in the structure's order.", "The formation energy is relative to fcc Ag, rhombohedral Bi and trigonal Te."], "caution": "Some of these results are doubtful; see the notes after them.", "structure": {"cell": {"a": 9.006, "b": 7.851, "c": 7.524}, "sites": [["Ag", "2a", 0, 0.1609, 0], ["Ag", "4b", 0.2467, 0.3288, 0.4908], ["Bi", "2a", 0, 0.8327, 0.4956], ["Te", "2a", 0, 0.1795, 0.6351], ["Te", "2a", 0, 0.8283, 0.1046], ["Te", "4b", 0.2365, 0.3457, 0.1273]], "relaxed_in": "r²SCAN+rVV10", "before_relaxation": {"source": "a calculated one from the Alexandria database", "space_group": "Pmn2_1", "cell": {"a": 9.162, "b": 7.934, "c": 7.663}, "sites": [["Ag", "2a", 0, 0.1648, 0], ["Ag", "4b", 0.2474, 0.3297, 0.4943], ["Bi", "2a", 0, 0.8339, 0.4955], ["Te", "2a", 0, 0.1828, 0.6365], ["Te", "2a", 0, 0.8308, 0.1028], ["Te", "4b", 0.2374, 0.3445, 0.1316]]}}, "values": {"formation_energy_eV_per_atom": 0.018, "energy_above_hull_meV_per_atom": 148, "cohesive_energy_eV_per_atom": 2.74, "band_gap_eV": 0.0, "states_at_fermi_level_per_eV_per_atom": 0.65, "unenhanced_sommerfeld_coefficient_mJ_per_K2_per_mol_of_atoms": 1.54, "density_g_per_cm3": 6.51, "volume_Å3_per_atom": 33.25, "magnetic_order": "none", "formation_energy_with_spin_orbit_eV_per_atom": 0.027, "band_gap_with_spin_orbit_eV": 0.0, "states_at_fermi_level_with_spin_orbit_per_eV_per_atom": 0.56, "dimensions_of_bonding": 3, "is_polar": true, "nearest_neighbours_Å": {"Ag–Te": 2.73, "Bi–Te": 2.92}, "neighbours": {"Ag1": "4 Te (1 at 2.73 and 3 at 2.75 Å) [AgTe₄ tetrahedron, angles 102 to 114°]", "Ag2": "4 Te (1 at 2.73, 2 at 2.74 and 1 at 2.76 Å) [AgTe₄ tetrahedron, angles 105 to 113°]", "Bi": "4 Te (1 at 2.92, 2 at 2.93 and 1 at 2.94 Å) [BiTe₄ tetrahedron]", "Te1": "3 Ag (2 at 2.74 and 1 at 2.75 Å) and 1 Bi at 2.92 Å", "Te2": "3 Ag at 2.73 Å and 1 Bi at 2.94 Å", "Te3": "3 Ag (1 at 2.74, 1 at 2.75 and 1 at 2.76 Å) and 1 Bi at 2.93 Å"}, "lowest_mixture_of_other_formulas": [{"formula": "Ag2Te", "space_group": "P2_1/c", "share_of_atoms": 0.562, "formation_energy_eV_per_atom": -0.081, "structure_is_from": "the Materials Project"}, {"formula": "Bi2Te3", "space_group": "R-3m", "share_of_atoms": 0.312, "formation_energy_eV_per_atom": -0.268, "structure_is_from": "the Materials Project"}, {"formula": "Te", "share_of_atoms": 0.125}], "energy_above_that_mixture_meV_per_atom": 148}, "notes_on_the_results": {"notes": ["Through its 4 Te, each Ag shares corners with 8 Ag (Ag–Te–Ag 109 to 115°) and 4 Bi. Through its 4 Te, Bi shares corners with 12 Ag.", "Another structure of this formula, one from Alexandria in space group C2/m, lies 104 meV per atom below the crystal. That structure has a formation energy of −0.085 eV per atom and 26.9 Å³ per atom, and is listed with 8 atoms in its primitive cell. On its own mesh of k-points, that structure's gap is zero in r²SCAN+rVV10.", "No lower state came from starting with parallel spins."], "on_the_method": {"known_error": "On compounds with a large volume per atom in our tests, it missed measured formation enthalpies by 0.06 eV per atom and volumes by 1.7% on average. Its competing phases and elements may have used any of our builds. Put on one zero, their energies agreed within 0.13 meV per atom in nine of ten, but about one magnetic run in fifty ended in another state."}}, "run_times": {"relaxation_and_ground_state": ["The learned potential PET-MAD, first guess at the structure, which DFT may not use (16 atoms): 17 s on 4 vCPUs (AMD EPYC).", "r²SCAN+rVV10 single point (16 atoms, 3×3×3 k-mesh, spin-polarised): 36 s on 4 vCPUs (AMD EPYC).", "r²SCAN+rVV10 single point, 4 runs (16 atoms): from 11 s (72 k-points, light settings) to 26 s (200 k-points) on 16 vCPUs (AMD EPYC), summing to 77 s.", "r²SCAN+rVV10 relaxation (16 atoms, 72 k-points, 5 steps): 31 s on 16 vCPUs (AMD EPYC).", "r²SCAN+rVV10 single point with band energies (16 atoms, 96 k-points, bands at 114 k-points): 53 s on 16 vCPUs (AMD EPYC).", "r²SCAN+rVV10 single point with density of states (16 atoms, 32 k-points, 256-point k-mesh for the density of states): 27 s on 16 vCPUs (AMD EPYC).", "r²SCAN+rVV10+SOC single point with density of states (16 atoms, 32 k-points, 256-point k-mesh for the density of states): 90 s on 16 vCPUs (AMD EPYC).", "Together these used 78 vCPU-minutes."]}}